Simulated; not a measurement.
{"formula": "Ag3Ga2AlSe6", "space_group": "I-4", "property": "vacancy", "of": {"defect": "Ga vacancy", "site": ["Ga", "2d", 0, 0.5, 0.75], "charge": 0}, "method": {"name": "r²SCAN supercell, relaxed in a fixed cell", "program": "dft", "known_error": "In 25 pure metals the vacancy's energy was 0.3 eV from the measured one on average and up to 1.1 eV off, and five vacancies other than O's in compounds with a gap were 0.2 to 1.1 eV too low; no alloy or metallic compound was checked, and of magnetic compounds only two oxides, whose O vacancies were 0.3 and 0.9 eV too high."}, "notes": ["It is in a supercell of 120 atoms that repeats every 13.4 Å.", "In the compound the chemical potential of Ga is at most its element's, and wherever it is lower, the vacancy costs less by as much.", "Only the neutral defect was calculated, though in a crystal with a gap a charged one may cost less.", "An element's sites are numbered in the order in which the structure lists them.", "The remaining notes are on the crystal's structure and ground state.", "r²SCAN puts Cu's and Ag's filled d levels too high, so such a compound's gap is typically 0.6 to 1.1 eV too narrow, and can close."], "values": {"formation_energy_with_its_atom_put_in_its_element_eV": 3.93, "the_same_with_no_atom_moved_eV": 4.36, "element_as": "α-Ga (space group Cmce)", "change_of_net_moment_muB": 1.0}, "structure": {"cell": {"a": 6.013, "c": 32.902}, "sites": [["Ag", "2a", 0, 0, 0], ["Ag", "2c", 0, 0.5, 0.25], ["Ag", "4e", 0, 0, 0.3341], ["Ag", "4f", 0, 0.5, 0.5832], ["Ga", "2b", 0, 0, 0.5], ["Ga", "2d", 0, 0.5, 0.75], ["Ga", "4e", 0, 0, 0.1667], ["Al", "4f", 0, 0.5, 0.0832], ["Se", "8g", 0.2147, 0.2506, 0.1244], ["Se", "8g", 0.2151, 0.251, 0.4581], ["Se", "8g", 0.2182, 0.2505, 0.7918]], "relaxed_in": "r²SCAN", "starting_structure": "a guess, made by putting other elements into another crystal's structure, and relaxing or resizing it with learned potentials"}, "ground_state": {"method": "r²SCAN", "program": "dft", "energy_above_hull_meV_per_atom": 0, "magnetic_order": "none"}, "notes_on_the_results": {"notes": ["Of the sites that DFT relaxed, the cheapest is Ga2.", "Relaxing moves the nearest atoms: 4 Se by 0.24 to 0.51 Å inwards. The distances that shorten by 0.4 Å or more, to under 3.6 Å, are 1 Se–Se from 3.99 to 2.44 Å, 2 Ag–Ag from 4.09 to 3.59 Å and 5 Se–Se from 3.95 to 3.49 Å.", "The crystal's gap in r²SCAN is 1.13 eV, and the vacancy leaves 1.0 empty states about 0.2 eV above the valence band.", "A learned potential (PET-OMat) gave DFT its first guesses, and found no other low minimum by pushing the atoms around this vacancy. 12 further starting structures for DFT had a new bond between two of the vacancy's anions, or one anion moved into the empty site. One of the first kind gave the lowest form. Also relaxed: Ga3 from a starting structure with bonded anions, 0.05 eV higher (its largest move is Se's 0.79 Å and its shortest new contact is Se–Se at 2.43 Å); Ga2 from its first guess, 0.06 eV higher (its largest move is Se's 0.26 Å); Ga3 from a starting structure with bonded anions, 0.12 eV higher (its largest move is Se's 0.77 Å and its shortest new contact is Se–Se at 2.45 Å); Ga3 from its first guess, 0.12 eV higher; Ga1 from its first guess, 0.19 eV higher; Ga1 from a starting structure with bonded anions, 0.19 eV higher; Ga2 from a starting structure with bonded anions, 0.41 eV higher; Ga3 from a starting structure with bonded anions, 0.44 eV higher; Ga3 from a starting structure with bonded anions, 0.64 eV higher; Ga1 from a starting structure with bonded anions, 0.69 eV higher."]}, "run_times": {"this_property": ["The learned potential PET-OMat, relaxations of a supercell with a vacancy (119 atoms, 3 defect positions): 73 s on 16 vCPUs (AMD EPYC).", "r²SCAN relaxation in a fixed cell, 31 runs (4 k-points): from 79 s (119 atoms, 5 steps) to 6.0 min (119 atoms, spin-polarised, 9 steps) on 16 vCPUs (AMD EPYC), summing to 1.8 h.", "r²SCAN single point, 49 runs (119 atoms, spin-polarised): from 90 s (4 k-points) to 4.5 min (9 k-points) on 16 vCPUs (AMD EPYC), summing to 2.0 h.", "r²SCAN single point, 2 runs (24 atoms): 25 s (20 k-points) and 43 s (45 k-points) on 4 vCPUs (AMD EPYC).", "Together these used 61 vCPU-hours.", "Its runs, timed or not, include those on the perfect crystal, but not any shared ones behind its element's energy."]}}